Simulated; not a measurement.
{"formula": "RbAu2Tl2", "space_group": "C2/m", "property": "relaxed structure and formation energy", "method": {"name": "r²SCAN", "program": "our DFT code", "known_error": "On alloys and other crystals with few anions or none in our tests, it missed measured formation enthalpies by 0.05 eV per atom and volumes by 1.5% on average. Its competing phases and elements may have used any of our builds. Put on one zero, their energies agreed within 0.13 meV per atom in nine of ten, but about one magnetic run in fifty ended in another state."}, "notes": ["A learned potential took the relaxation's first steps, and DFT finished it. No distortion of lower symmetry was looked for, except any that an order of spins or orbitals brings, so the crystal may be unstable against one.", "The values with spin–orbit coupling rest on a further run, with no atom moved. All the others leave it out. In our tests on six compounds, our DFT code and VASP differed by 0.01 eV per atom on average in the coupling's effect on the formation energy.", "The hull is built from a list of measured and predicted phases of these elements, in the same method. Most of those were relaxed by a learned potential and then loosely by DFT, which in a few left the potential's cell as it was.", "In our tests the cohesive energies of 22 transition metals missed by 0.4 eV per atom on average, and a compound carries its elements' errors in proportion.", "Without spin–orbit coupling, which lowers free atoms of Tl, Pb, Bi and Po, the cohesive energy is too high.", "The states at the Fermi level are averaged over about 0.1 eV.", "The formation energy is relative to bcc Rb, fcc Au and hcp Tl."], "caution": "Some of these results are doubtful; see the notes after them.", "values": {"formation_energy_eV_per_atom": -0.221, "energy_above_hull_meV_per_atom": 0, "cohesive_energy_eV_per_atom": 2.57, "band_gap_eV": 0.0, "states_at_fermi_level_per_eV_per_atom": 0.4, "unenhanced_sommerfeld_coefficient_mJ_per_K2_per_mol_of_atoms": 0.93, "density_g_per_cm3": 9.89, "volume_Å3_per_atom": 29.83, "magnetic_order": "none", "formation_energy_with_spin_orbit_eV_per_atom": -0.206, "band_gap_with_spin_orbit_eV": 0.0, "states_at_fermi_level_with_spin_orbit_per_eV_per_atom": 0.38, "dimensions_of_bonding": 3, "is_polar": false, "nearest_neighbours_Å": {"Au–Au": 2.87, "Au–Tl": 2.92, "Rb–Au": 3.45}, "neighbours": {"Rb": "6 Au (2 at 3.45 and 4 at 3.68 Å) and 10 Tl (4 at 3.86, 4 at 4.11 and 2 at 4.22 Å)", "Au": "2 Au at 2.87 Å, 4 Tl (3 at 2.92 and 1 at 3.00 Å) and 3 Rb (1 at 3.45 and 2 at 3.68 Å)", "Tl": "4 Au (3 at 2.92 and 1 at 3.00 Å), 3 Tl (1 at 3.38 and 2 at 3.72 Å) and 5 Rb (2 at 3.86, 2 at 4.11 and 1 at 4.22 Å)"}, "lowest_mixture_of_other_formulas": [{"formula": "Rb2Au3Tl", "space_group": "Pmma", "share_of_atoms": 0.48, "formation_energy_eV_per_atom": -0.327, "structure_is_from": "the Materials Project"}, {"formula": "RbAu4Tl6", "space_group": "P-6m2", "share_of_atoms": 0.44, "formation_energy_eV_per_atom": -0.141, "structure_is_by_analogy": true}, {"formula": "Tl", "share_of_atoms": 0.08}], "energy_above_that_mixture_meV_per_atom": -2}, "structure": {"cell": {"a": 12.175, "b": 4.72, "c": 5.466, "beta": 108.26}, "sites": [["Rb", "2a", 0, 0, 0], ["Au", "4i", 0.2562, 0, 0.8555], ["Tl", "4i", 0.3545, 0, 0.4312]], "relaxed_in": "r²SCAN", "before_relaxation": {"source": "a guess, made by putting other elements into another crystal's structure, and relaxing or resizing it with learned potentials", "space_group": "C2/m", "cell": {"a": 12.388, "b": 4.733, "c": 5.494, "beta": 109.55}, "sites": [["Rb", "2a", 0, 0, 0], ["Au", "4i", 0.255, 0, 0.8516], ["Tl", "4i", 0.3533, 0, 0.4339]]}}, "notes_on_the_results": {"notes": ["Learned potentials relaxed some other structures of this formula and put them higher, and DFT didn't calculate them, so one may still be lower. The nearest is in space group I4/mmm, and is estimated to lie about 25 meV per atom higher.", "The relaxed crystal is itself among the listed phases, one built by analogy with a form of RbAu₂In₂.", "No lower state came from starting with parallel spins."]}, "run_times": {"relaxation_and_ground_state": ["The learned potential PET-MAD, first guess at the structure, which DFT may not use (5 atoms): 20 s on 4 vCPUs (AMD EPYC).", "Our DFT code, r²SCAN single point, 5 runs (5 atoms): from 5 s (60 k-points, spin-polarised) to 10 s (588 k-points) on 4 vCPUs (AMD EPYC), summing to 35 s.", "Our DFT code, r²SCAN relaxation (5 atoms, 240 k-points, 7 steps): 7 s on 16 vCPUs (AMD EPYC).", "Our DFT code, r²SCAN single point with band energies (5 atoms, 315 k-points, bands at 468 k-points): 5 s on 16 vCPUs (AMD EPYC).", "Our DFT code, r²SCAN single point with density of states (5 atoms, 128 k-points, 1,024-point k-mesh for the density of states): 3 s on 16 vCPUs (AMD EPYC).", "Our DFT code, r²SCAN+SOC single point with density of states (5 atoms, 128 k-points, 1,024-point k-mesh for the density of states): 11 s on 16 vCPUs (AMD EPYC).", "Together these used 11 vCPU-minutes."]}}